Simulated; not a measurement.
{"formula": "FeAsO4", "space_group": "I-4", "property": "magnetic ordering temperature, exchange couplings and magnons", "method": {"name": "r²SCAN+U (U = 2.5 eV on Fe) fit to collinear orders' energies, with a classical Monte Carlo", "program": "The DFT code and UppASD 6.0.2", "known_error": "On oxides and fluorides with a U it was mostly too low, and came within a quarter of the measured ordering temperature for 7 of 9 in our first test but only 1 of 11 in a second, where it gave 0.1 to 2 times the measured one, and it was far too high for a ferromagnetic iodide."}, "notes": ["The couplings are from the energies of collinear orders, with the relaxed crystal held. 20 runs were made, in cells of up to 24 atoms. The k-meshes have 18 to 60 points.", "The magnons are from linear spin-wave theory without anisotropy.", "The Curie–Weiss temperature is much rougher than an ordering temperature, and can have the wrong sign where couplings compete.", "A coupling's neighbours are the number of such pairs that an atom of its first site has, on average.", "With the same couplings, quantum spins S would have mean-field and Curie–Weiss temperatures (S + 1)/S times as large as these classical ones.", "With a U the couplings and magnons may still be too strong. Classical spins order too low, which can hide that in the temperature.", "The remaining notes are on the crystal's structure and ground state.", "In our tests on oxides, the gap in r²SCAN with a U missed measured ones by 0.5 eV on average, and was about as often too wide as too narrow.", "r²SCAN+U can choose the wrong magnetic order, or give one to a crystal that really has none."], "caution": "Some of these results are doubtful; see the notes after them.", "structure": {"cell": {"a": 5.233, "c": 7.803}, "sites": [["Fe", "2a", 0, 0, 0], ["As", "2c", 0, 0.5, 0.25], ["O", "8g", 0.1341, 0.2696, 0.1294]], "relaxed_in": "r²SCAN+U (U = 2.5 eV on Fe)", "starting_structure": "a calculated one from the Alexandria database"}, "values": {"neel_temperature_K": 17, "mean_field_temperature_K": 26, "curie_weiss_temperature_K": -55, "model_keeps_the_order": true, "magnon_bandwidth_meV": 4.2, "fastest_magnon_speed_km_per_s": 2.5, "slowest_magnon_speed_km_per_s": 0.91, "mean_spins_with_what_they_induce_μB": {"Fe": 5.0}, "chief_couplings": [{"pair": "Fe–Fe", "distance_Å": 5.23, "neighbours": 4, "spins": "parallel", "J_meV": -0.94}, {"pair": "Fe–Fe", "distance_Å": 5.38, "neighbours": 8, "spins": "opposed", "J_meV": -1.32}, {"pair": "Fe–Fe", "distance_Å": 7.4, "neighbours": 4, "spins": "parallel", "J_meV": 0.0}, {"pair": "Fe–Fe", "distance_Å": 7.8, "neighbours": 2, "spins": "parallel", "J_meV": 0.0}, {"pair": "Fe–Fe", "distance_Å": 9.15, "neighbours": 16, "spins": "opposed", "J_meV": 0.0}, {"pair": "Fe–Fe", "distance_Å": 9.4, "neighbours": 8, "spins": "parallel", "J_meV": 0.0}]}, "ground_state": {"method": "r²SCAN+U", "program": "dft", "energy_above_hull_meV_per_atom": 46, "magnetic_order": "antiferromagnetic"}, "notes_on_the_results": {"notes": ["They are fitted to E = −Σ J e·e over pairs of unit vectors, so a positive J favours parallel spins. There are 7 couplings, out to 9.4 Å, which take in those of longer bonds. The fit misses the energies by 0.00 meV per spin, where those energies span 11 meV per spin.", "All of one atom's couplings add up to: Fe +6.81 meV. In such a sum each counts as positive where it favours this order. In the model, parallel spins lie 11 meV per spin above this order, with the structure held.", "In the model this order is stable against every small turn, so no spiral, canting or other order lies lower.", "Couplings that oppose this order cancel 36% of those that favour it. The Monte Carlo's figure is sensitive to errors in that share.", "The remaining notes are on the crystal's structure and ground state.", "The crystal lies 46 meV per atom above another structure of this formula, one from our own calculations in space group Pbcn.", "Another structure of this formula, a measured one (COD 1544550) in space group P2_1/c, lies 44 meV per atom below the crystal."]}, "run_times": {"this_property": ["r²SCAN+U single point, 14 runs (spin-polarised): from 11 s (12 atoms, 45 k-points) to 43 s (24 atoms, 24 k-points) on 4 vCPUs (Intel Xeon), summing to 7.0 min.", "r²SCAN+U single point, 6 runs (spin-polarised): from 11 s to 19 s (both of those: 24 atoms, 24 k-points) on 16 vCPUs (Intel Xeon), summing to 84 s.", "UppASD, classical Heisenberg Monte Carlo temperature scan with the model's ground state and spin waves (2 spins and 42 couplings per cell, supercells of some thousands of spins): 20 s on 16 vCPUs (Intel Xeon).", "Together these used 56 vCPU-minutes."]}}